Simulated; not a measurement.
{"formula": "SrPdO3", "space_group": "Cmcm", "property": "relaxed structure and formation energy", "method": {"name": "r²SCAN", "program": "dft", "known_error": "On oxides and halides in our tests, it missed measured formation enthalpies by 0.07 eV per atom and volumes by 1% on average. Its competing phases and elements may have used any of our builds. Put on one zero, their energies agreed within 0.13 meV per atom in nine of ten, but about one magnetic run in fifty ended in another state."}, "notes": ["A learned potential took the relaxation's first steps, and DFT finished it. No distortion of lower symmetry was looked for, except any that an order of spins or orbitals brings, so the crystal may be unstable against one.", "The hull is built from a list of measured and predicted phases of these elements, in the same method. Most of those were relaxed by a learned potential and then loosely by DFT, which in a few left the potential's cell as it was.", "In our tests the cohesive energies of 22 transition metals missed by 0.4 eV per atom on average, and a compound carries its elements' errors in proportion.", "A label such as O1 counts that element's sites, in the structure's order.", "The formation energy is relative to fcc Sr (ferromagnetic in r²SCAN, unlike the real metal; the moments lower that metal by about 8 meV per Sr atom), fcc Pd (ferromagnetic in r²SCAN, unlike the real metal; the moments lower that metal by about 10 meV per Pd atom) and O₂ molecules."], "caution": "Some of these results are doubtful; see the notes after them.", "values": {"formation_energy_eV_per_atom": -1.604, "energy_above_hull_meV_per_atom": 23, "cohesive_energy_eV_per_atom": 4.49, "band_gap_eV": 0.86, "gap_is_direct": false, "least_direct_gap_eV": 0.87, "density_g_per_cm3": 6.56, "volume_Å3_per_atom": 12.26, "magnetic_order": "none", "dimensions_of_bonding": 3, "is_polar": false, "nearest_neighbours_Å": {"Pd–O": 2.02, "Sr–O": 2.44}, "neighbours": {"Sr": "8 O (2 at 2.44, 2 at 2.57 and 4 at 2.58 Å) [1 more O at 3.25 Å]", "Pd": "6 O (2 at 2.02 and 4 at 2.05 Å) [PdO₆ octahedron, angles 79 to 101°]", "O1": "2 Pd at 2.02 Å (140° apart) and 2 Sr at 2.44 Å", "O2": "2 Pd at 2.05 Å (101° apart) and 3 Sr (1 at 2.57 and 2 at 2.58 Å)"}, "shortest_distances_of_other_pairs_Å": {"Sr–Sr": 3.17, "Pd–Pd": 3.17, "Sr–Pd": 3.18}, "lowest_mixture_of_other_formulas": [{"formula": "Sr2Pd3O8", "space_group": "C2/m", "share_of_atoms": 0.6, "formation_energy_eV_per_atom": -1.389, "structure_is_from": "Alexandria"}, {"formula": "Sr7Pd4O15", "space_group": "Pc", "share_of_atoms": 0.4, "formation_energy_eV_per_atom": -1.985, "structure_is_by_analogy": true}], "energy_above_that_mixture_meV_per_atom": 23}, "structure": {"cell": {"a": 3.167, "b": 10.214, "c": 7.582}, "sites": [["Sr", "4c", 0, 0.2497, 0.25], ["Pd", "4a", 0, 0, 0], ["O", "4c", 0, 0.9318, 0.25], ["O", "8f", 0, 0.3771, 0.5431]], "relaxed_in": "r²SCAN", "before_relaxation": {"source": "a calculated one from the Open Quantum Materials Database", "space_group": "Cmcm", "cell": {"a": 3.202, "b": 10.176, "c": 7.578}, "sites": [["Sr", "4c", 0, 0.2496, 0.25], ["Pd", "4a", 0, 0, 0], ["O", "4c", 0, 0.929, 0.25], ["O", "8f", 0, 0.3756, 0.5445]]}}, "notes_on_the_results": {"notes": ["Through its 8 O, Sr shares faces with 2 Sr, edges with 4 Sr and 6 Pd, and corners with 4 Pd. Through its 6 O, Pd shares edges with 6 Sr and 2 Pd, and corners with 4 Sr and 2 Pd (Pd–O–Pd 140°).", "Another structure of this formula, one from OQMD in space group C222_1, lies 14 meV per atom below the crystal. That structure has a formation energy of −1.618 eV per atom and 13.0 Å³ per atom, and is listed with 20 atoms in its primitive cell. On its own mesh of k-points, that structure's gap is 1.2 eV in r²SCAN.", "No moments survive from a start with parallel spins.", "The band gap is indirect, from a point near k = (0, 0.56, 0) to a point near k = (0.36, 1, 0.25). The least direct gap lies at the zone-boundary point k = (0, 1, 0). Here k is in the reciprocal axes of the conventional cell.", "In our tests on compounds of Rh, Ir, Pd, Pt or Au with oxygen or a halogen, so narrow a gap in r²SCAN was typically 45 to 65% narrower than HSE06's, which may itself be too wide."]}, "run_times": {"relaxation_and_ground_state": ["The learned potential PET-MAD, first guess at the structure, which DFT may not use (10 atoms): 18 s on 4 vCPUs (AMD EPYC).", "r²SCAN single point, 3 runs (10 atoms): from 13 s (324 k-points) to 25 s (320 k-points) on 4 vCPUs (Intel Xeon), summing to 58 s.", "r²SCAN relaxation (10 atoms, 162 k-points, 5 steps): 15 s on 4 vCPUs (Intel Xeon).", "r²SCAN single point with band energies (10 atoms, 180 k-points, bands at 188 k-points): 14 s on 16 vCPUs (Intel Xeon).", "r²SCAN single point with band energies, 2 runs (10 atoms, 180 k-points): 12 s (bands at 15 k-points) and 19 s (bands at 21 k-points) on 4 vCPUs (Intel Xeon).", "Together these used 12 vCPU-minutes."]}}